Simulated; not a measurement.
{"formula": "In2IrO6", "space_group": "Pnnm", "property": "lattice thermal conductivity", "of": {"temperature_K": 600}, "method": {"name": "the phonons' Boltzmann equation with three-phonon, four-phonon and isotope scattering but none by spins, and wave-like tunnelling between branches, on forces from r²SCAN", "program": "The DFT code, phono3py 4.13 and FourPhonon 1.3, with our own scripts for the force constants", "known_error": "In our test of r²SCAN near 300 K on 7 crystals with such strongly damped phonons, it was typically a factor of 1.4 from the measured value, and mostly too low. None of those was a metal or a magnet, or held hydrogen."}, "notes": ["The crystal is taken as perfectly ordered, and any mixing of its elements on one kind of site, as in a solid solution, would usually lower the conductivity, and greatly if their masses differ widely.", "The conductivity is a mean over directions, for the perfect lattice as it is at 0 K, whether or not that survives to this temperature.", "The strongest bonds set the cubic forces' share, which says little of a loosely held atom.", "The carriers' medians are weighted by the heat that each mode carries, and that of the free path needn't be the product of the other two. These medians follow whichever modes still carry the heat, so more scattering can raise them.", "Branches are counted from the lowest at each wavevector.", "The phonons' mesh has 405 wavevectors, and a listed mode's share of the heat is that of all its equivalent wavevectors together. The modes nearest Γ also stand for the longer waves that the mesh misses, so their shares, and those of the lowest frequencies, depend on the mesh.", "Tunnelling between branches is in the conductivity, and is left out of the shares of the heat and of the medians.", "An element's sites are numbered in the order in which the structure lists them.", "The heat capacity and the diffusivity too are the vibrations' alone.", "Wavevectors q are in the reciprocal axes of the conventional cell.", "The values leave out spin–orbit coupling.", "The remaining notes are on the crystal's structure and ground state.", "The magnetic orders were compared without spin–orbit coupling, which is strong on Ir, and can change which is lowest.", "r²SCAN can choose the wrong magnetic order, or give one to a crystal that really has none."], "caution": "Some of these results are doubtful; see the notes after them.", "structure": {"cell": {"a": 5.049, "b": 5.38, "c": 8.784}, "sites": [["In", "4e", 0, 0, 0.2004], ["Ir", "2c", 0, 0.5, 0], ["O", "4g", 0.1915, 0.1994, 0], ["O", "8h", 0.2123, 0.6581, 0.1575]], "relaxed_in": "r²SCAN", "starting_structure": "a calculated one from the Alexandria database"}, "values": {"conductivity_W_per_m_K": 2.9, "conductivity_by_axis_W_per_m_K": {"a": 2.0, "b": 3.6, "c": 3.0}, "isotopically_pure_conductivity_W_per_m_K": 2.9, "conductivity_in_100_nm_grains_W_per_m_K": 2.2, "conductivity_by_axis_within_one_100_nm_grain_W_per_m_K": {"a": 1.4, "b": 2.9, "c": 2.3}, "frequency_below_which_heat_is_carried_in_100_nm_grains_cm-1": {"50%": 60, "90%": 173}, "percent_of_heat_by_the_lowest_three_branches_in_100_nm_grains": 61, "lattice_thermal_diffusivity_mm2_per_s": 1.0, "isochoric_heat_capacity_MJ_per_m3_K": 2.9, "heat_carriers": {"median_free_path_nm": 20, "median_speed_km_per_s": 2.3, "median_lifetime_ps": 7.6, "percent_of_heat_capacity_that_carries_half_the_heat": 0.66}, "frequency_below_which_heat_is_carried_cm-1": {"50%": 50, "90%": 145}, "percent_of_heat_by_frequency_cm-1": {"0 to 25": 16, "25 to 50": 31, "50 to 75": 25, "75 to 100": 11, "100 to 125": 5, "125 to 150": 3, "150 to 175": 2, "175 to 200": 2, "200 to 225": 1, "over 225": 5}, "percent_of_heat_by_branch": {"1": 25, "2": 24, "3": 21, "4": 7, "5": 6, "6": 2, "7 to 54": 16}, "modes_that_carry_the_most_heat": [{"branch": 3, "at": "q = (1/9, 1/9, 0)", "equivalent_wavevectors": 4, "frequency_cm-1": 50, "speed_km_per_s": 5.1, "lifetime_ps": 10, "percent_of_heat": 2.9}, {"branch": 3, "at": "q = (1/9, 0, 0)", "equivalent_wavevectors": 2, "frequency_cm-1": 28, "speed_km_per_s": 3.6, "lifetime_ps": 33, "percent_of_heat": 2.7}, {"branch": 3, "at": "q = (0, 0, 1/5)", "equivalent_wavevectors": 2, "frequency_cm-1": 41, "speed_km_per_s": 5.3, "lifetime_ps": 15, "percent_of_heat": 2.7}, {"branch": 3, "at": "q = (0, 1/9, 0)", "equivalent_wavevectors": 2, "frequency_cm-1": 40, "speed_km_per_s": 5.6, "lifetime_ps": 14, "percent_of_heat": 2.6}, {"branch": 2, "at": "q = (0, 0, 1/5)", "equivalent_wavevectors": 2, "frequency_cm-1": 22, "speed_km_per_s": 2.8, "lifetime_ps": 44, "percent_of_heat": 2.4}, {"branch": 2, "at": "q = (1/9, 0, 0)", "equivalent_wavevectors": 2, "frequency_cm-1": 19, "speed_km_per_s": 2.5, "lifetime_ps": 59, "percent_of_heat": 2.3}, {"branch": 1, "at": "q = (1/9, 0, 1/5)", "equivalent_wavevectors": 4, "frequency_cm-1": 18, "speed_km_per_s": 1.9, "lifetime_ps": 60, "percent_of_heat": 2.3}, {"branch": 3, "at": "q = (1/9, 0, 1/5)", "equivalent_wavevectors": 4, "frequency_cm-1": 52, "speed_km_per_s": 4.7, "lifetime_ps": 8.8, "percent_of_heat": 2.1}], "heat_capacity_weighted_anharmonic_linewidth_percent_of_frequency": 5.0, "cubic_forces_at_classical_thermal_displacements_percent_of_harmonic": 22, "four_phonon_percent_of_heat_carrying_phonons_scattering": 11, "tunnelling_percent_of_conductivity": 12}, "ground_state": {"method": "r²SCAN", "program": "dft", "energy_above_hull_meV_per_atom": 86, "magnetic_order": "antiferromagnetic"}, "notes_on_the_results": {"notes": ["The force constants were fitted to the forces in 40 randomly displaced supercells, without the long-range forces of Born charges, which couldn't be calculated.", "The forces are those of the antiferromagnetic state that was calculated, at 0 K. Its spins then have less symmetry than the crystal, so the fit averages the force constants over their domains, and misses the harmonic forces by 2.0%. Heat that the spins carry is left out, and so is their scattering of phonons. That scattering would lower the lattice's part, above all where the spins are disordered. In our test at 300 K, MnF₂, MnO and MnTe, and NiO and Fe₂O₃ with a U, came out at 0.7 to 1.4 times their measured conductivities, but Cr₂O₃ at 3.4 times.", "The conductivity would be 12% higher without four-phonon scattering, and unchanged in the relaxation-time approximation.", "Our own correction for the longest sound waves, which phono3py's mesh samples poorly, gives 14% of the conductivity.", "The grains' walls are taken to scatter every phonon. The conductivity in grains includes 0.36 W/(m K) of tunnelling, which was calculated again with the walls' scattering added to the modes' widths. The values by axis within one grain include tunnelling.", "Tunnelling isn't calculated again for the mean values without four-phonon scattering and with one isotope of each element, but is held at 0.36 W/(m K).", "By the fitted force constants, the lowest optical mode at Γ is 71 cm⁻¹, moving the atoms mostly along a, with 67% of its kinetic energy on Ir, 18% on In and 15% on O; and the lowest mode of the waves that double the cell, at q = (0, 0, 1/2), is 40 cm⁻¹, moving the atoms mostly along a, with 44% of its kinetic energy on In, 38% on Ir and 18% on O (13% on O2). A mode can be low because its atoms are heavy, so these shares needn't show which atom is held most loosely.", "At 600 K its phonons are strongly damped. Heat then also shifts their frequencies, which is left out, and can change the value by a third or more.", "A separate calculation of its harmonic spectrum, by frozen waves, found no imaginary mode at its own wavevectors.", "The remaining notes are on the crystal's structure and ground state.", "Without a U, the gap in r²SCAN of a compound with moments on an open d shell can be several times too narrow."]}, "run_times": {"this_property": ["Drawing of randomly displaced supercells: 3 s on 4 vCPUs (AMD EPYC).", "r²SCAN single point, 44 runs (spin-polarised): from 26 s (108 atoms, 4 k-points) to 2.5 min (180 atoms, 2×2×2 k-mesh) on 16 vCPUs (AMD EPYC), summing to 51 min.", "PBEsol+U single point, 8 runs (36 atoms, spin-polarised): from 6 s (3×3×3 k-mesh) to 34 s (128 k-points) on 16 vCPUs (AMD EPYC), summing to 2.1 min.", "PBEsol+U search for the lowest filling of the orbitals (36 atoms, 8 k-points, spin-polarised, light settings): 13 s on 4 vCPUs (AMD EPYC).", "PBEsol+U relaxation (36 atoms, 36 k-points, spin-polarised, 4 steps): 20 s on 16 vCPUs (AMD EPYC).", "PBEsol+U single point with band energies, 4 runs (36 atoms, 90 k-points, spin-polarised): from 27 s (bands at 10 k-points) to 71 s (bands at 111 k-points) on 16 vCPUs (AMD EPYC), summing to 2.8 min.", "phono3py and FourPhonon, phonon Boltzmann transport with three-phonon scattering and randomly sampled four-phonon processes, after a fit of force constants to given forces (18 atoms, 405 three-phonon q-points): 2.6 min on 16 vCPUs (AMD EPYC).", "Together these used 16 vCPU-hours."]}}